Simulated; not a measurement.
{"material": "amorphous SiO₂/largely crystalline HfO₂ with an oxide layer of 50% Tm and 50% Zr", "family": "dipole layers between amorphous silica and largely crystalline hafnia", "design": {"dopant": "Tm", "codopant": "Zr", "share": 50}, "added_cations_1e14_per_cm2": {"Tm": 3.63, "Zr": 3.63}, "method": "Learned potentials made this structure. NEP89 quenched the two films, and PET-MAD relaxed them, and then, with every mass set to 25 u, melted the middle of the stack at 5000 K, held it at 3200 K for 4.5 ps, cooled it to 1400 K in 9 ps and then to 100 K, and relaxed it. r²SCAN in our DFT code at 500 eV (PAW, Γ point, dipole correction) then relaxed it for up to 12 steps, towards 0.12 eV/Å. Atoms tagged 0 stayed where the potentials put them, and those tagged 2 moved as one body. The undoped stacks' and crystalline oxides' values were calculated beforehand in our DFT code, with the same PAW files. A threshold shift is the vacuum step of a blank, which is the same stack with a layer of HfO₂, less this stack's. The learned potential is poor for open 4f shells, so it melted Lu in place of Tm, and only the DFT relaxation tells the two apart. There Tm is trivalent, with its 4f electrons held in the core, so their levels are left out of the gap.", "check_against_measurements": "This method missed its check: for six elements, differences between mean shifts were 0.32 V off, where 0.25 was allowed and predicting no change gives 0.44. That supports a large change's direction, and not its size. The other quantities are unchecked. No measured shift was compared for Tm. No measured shift was compared for Zr.", "limits": "There is no silicon channel, gate metal or fixed charge, and the layer was put at the interface by hand. The potentials have no explicit long-range electrostatics. PET-MAD's energies favour large dipoles more than r²SCAN's do, so it probably exaggerates differences between layers. The slab's free faces can set its gap. The melt's height is fixed by an assumed volume for each oxide, which the added thickness mostly repeats.", "note": "This is one small glass. Its step scatters from glass to glass by 0.6 to 1.2 V, depending on the layer, so only the mean of many is a prediction. A state's shares are as our DFT code divides it among the atoms, and another division would give other shares.", "caution": "Some of these results are doubtful; see the notes after them.", "zero_of_the_shifts": "The blank only adds HfO₂ to HfO₂, which should shift nothing, yet its vacuum step lies 0.26 ± 0.05 V from that of the stack with no layer, for an unknown cause. So the zero of these shifts is unsure by about that much, and those from the blank were mostly more negative than the measured ones. This layer's mean shift is negative from the blank and positive from the stack with no layer, so the calculation doesn't show which way it moves a threshold.", "threshold_shift_of_all_cells_V": {"mean": -0.135, "standard_error": 0.071, "cells": 128, "mean_from_the_stack_with_no_layer": 0.13}, "r2SCAN": {"vacuum_step_hafnia_less_silica_eV": -0.662, "slab_gap_eV": 4.048, "highest_filled_state_shares": {"Si": 0.02, "O": 0.95, "Hf": 0.02, "Zr": 0.01, "Tm": 0.01}, "lowest_empty_state_shares": {"Si": 0.01, "O": 0.41, "Hf": 0.58, "Zr": 0.01, "Tm": 0.0}, "threshold_shift_V": 0.266, "largest_force_left_eV_per_angstrom": 0.071, "dopants": {"Tm": {"effective_coordination_number": 5.96, "oxygen_bond_angstrom": 2.251, "share_of_its_oxygens_on_Si": 0.52, "share_of_its_oxygens_on_Hf": 0.52}, "Zr": {"effective_coordination_number": 5.41, "oxygen_bond_angstrom": 2.088, "share_of_its_oxygens_on_Si": 0.55, "share_of_its_oxygens_on_Hf": 0.35}}, "Si_O_Si_bridges": 37, "oxygens_on_one_Si": 23, "O_O_bonds": 0}, "structure_from_the_learned_potentials": {"cell_angstrom": [10.5, 10.5, 30.0], "elements": "Si O O Si Si Si Si O O Si Si O Si O O O O O O Si O O Si O O O O Si O Si O Si O O O O O O Si O O O Si O Si O Si Si O Si O Si Si O O Si O O O O O O O Si O Si O O O O O O O O O O Hf O O O O O O Hf Hf O Hf Hf Hf Hf O Hf O O Hf Hf Hf O O O O O O Hf Hf O O O O O O O Hf O O Hf O O O O O Hf O Hf O O O O O O O Hf O Hf O Hf Hf O O O Hf O Hf Hf O Zr Zr Zr O O O Tm Tm O O O O O Tm O O Tm O O Zr O", "tags": "1110011111001010100011011001101010001010101110000111001010011011011101011112112112111111121112112111212211211121221112212111221212211211211122111111111111111111111111", "positions_angstrom": [[3.745, 9.635, 17.6], [4.879, 5.033, 13.4], [5.209, 7.158, 11.582], [3.596, 3.694, 6.6], [5.059, 10.08, 8.419], [7.753, 2.42, 12.363], [1.751, 3.002, 10.559], [1.584, 0.368, 13.572], [3.051, 6.603, 12.636], [4.39, 5.854, 12.068], [6.963, 6.134, 8.187], [6.933, 4.547, 8.477], [1.216, 0.235, 11.975], [4.485, 0.013, 5.209], [7.271, 5.558, 13.279], [4.47, 0.942, 7.723], [1.106, 1.601, 11.08], [0.477, 1.61, 7.866], [4.698, 9.013, 7.272], [1.615, 8.083, 7.058], [7.0, 4.084, 15.314], [10.326, 5.914, 9.279], [4.222, 6.594, 6.552], [1.563, 4.069, 11.748], [8.059, 3.169, 10.904], [10.227, 4.294, 7.209], [6.672, 10.283, 8.586], [5.885, 8.107, 10.481], [6.383, 3.039, 12.964], [5.058, 1.201, 6.206], [8.892, 2.532, 13.511], [3.952, 9.093, 5.808], [9.817, 0.233, 9.609], [4.401, 7.62, 5.272], [2.312, 8.982, 5.849], [0.42, 6.954, 6.986], [5.781, 6.283, 16.22], [8.428, 6.353, 7.484], [4.37, 3.581, 9.734], [5.656, 6.439, 7.295], [9.398, 8.228, 10.18], [4.059, 3.789, 8.147], [4.297, 0.603, 14.954], [3.296, 2.572, 10.363], [7.256, 3.234, 9.464], [4.502, 2.638, 5.755], [7.608, 0.792, 7.687], [0.862, 3.185, 7.684], [8.03, 2.126, 8.558], [8.68, 6.145, 12.881], [3.53, 7.498, 15.465], [9.941, 6.78, 10.57], [9.959, 5.845, 7.725], [2.048, 3.235, 6.583], [8.706, 5.998, 11.279], [10.395, 0.1, 8.12], [0.62, 6.84, 11.643], [1.39, 3.783, 9.11], [3.802, 5.15, 5.951], [4.832, 9.195, 9.79], [2.086, 9.479, 11.548], [8.996, 0.065, 7.258], [3.597, 2.043, 14.965], [6.325, 4.4, 13.864], [0.916, 9.347, 7.859], [5.116, 7.661, 15.815], [5.762, 2.769, 9.856], [6.855, 8.993, 11.47], [6.688, 1.162, 6.371], [4.348, 4.916, 10.706], [2.917, 7.122, 7.467], [6.727, 7.192, 9.427], [0.114, 5.664, 19.666], [1.327, 0.874, 20.669], [8.848, 7.661, 13.402], [6.697, 0.353, 24.791], [10.49, 0.018, 17.654], [8.868, 6.204, 15.941], [8.627, 6.13, 23.151], [1.479, 3.437, 20.098], [0.922, 7.954, 20.446], [9.891, 4.089, 22.41], [0.84, 1.918, 18.003], [5.809, 0.024, 20.002], [1.329, 5.556, 12.967], [6.368, 8.641, 20.644], [2.643, 1.433, 19.132], [5.178, 7.082, 20.256], [0.1, 2.413, 21.418], [5.225, 5.93, 23.66], [9.011, 7.616, 20.978], [5.513, 2.448, 21.882], [3.668, 8.294, 18.698], [3.538, 9.521, 23.619], [2.26, 7.02, 19.346], [10.304, 6.078, 21.783], [7.564, 7.708, 22.445], [4.104, 3.042, 20.288], [7.151, 0.239, 18.588], [3.89, 0.492, 20.773], [6.61, 4.931, 24.634], [2.139, 10.202, 18.109], [0.33, 7.63, 22.915], [5.457, 9.972, 23.6], [0.098, 3.883, 18.557], [3.533, 7.759, 21.268], [7.371, 2.796, 22.701], [3.469, 10.152, 16.011], [8.248, 9.835, 14.654], [8.964, 8.726, 17.234], [1.949, 2.593, 22.536], [0.961, 7.372, 17.708], [2.702, 0.664, 22.363], [6.023, 8.0, 23.771], [8.833, 1.112, 17.042], [9.682, 7.649, 18.918], [5.302, 8.824, 17.004], [6.343, 0.385, 21.983], [4.583, 4.216, 22.637], [3.109, 5.677, 17.713], [3.471, 6.661, 24.163], [2.822, 4.17, 21.585], [2.222, 4.78, 14.78], [1.976, 6.306, 16.18], [8.506, 9.387, 23.062], [9.85, 0.921, 22.506], [4.477, 0.389, 18.388], [8.862, 2.517, 24.74], [0.244, 9.801, 15.795], [1.798, 5.756, 22.128], [4.418, 1.407, 23.187], [2.134, 3.061, 15.876], [6.474, 2.003, 20.153], [8.139, 1.045, 23.621], [0.991, 7.322, 14.606], [10.249, 9.386, 21.647], [8.264, 4.172, 23.836], [9.319, 2.658, 19.81], [9.878, 9.711, 19.493], [8.176, 6.479, 18.611], [2.421, 7.788, 22.918], [1.416, 9.72, 22.667], [7.748, 2.242, 18.52], [4.4, 4.296, 18.613], [5.972, 8.263, 14.567], [9.582, 7.991, 15.273], [7.235, 5.399, 17.262], [8.728, 9.886, 10.934], [6.106, 6.252, 21.828], [5.935, 0.597, 15.196], [9.873, 5.209, 13.549], [10.043, 0.748, 14.326], [2.634, 8.794, 13.48], [8.799, 3.825, 17.514], [0.394, 2.464, 15.251], [7.499, 0.809, 12.144], [0.815, 4.587, 16.832], [10.101, 10.334, 12.28], [7.252, 10.0, 16.634], [4.366, 10.221, 13.536], [6.243, 3.545, 17.968], [9.275, 3.985, 15.251], [3.552, 5.54, 20.134], [3.202, 2.902, 17.688], [6.497, 9.835, 13.491], [5.718, 5.864, 18.814]]}, "structure_after_r2SCAN": {"cell_angstrom": [10.5, 10.5, 30.0], "elements": "Si O O Si Si Si Si O O Si Si O Si O O O O O O Si O O Si O O O O Si O Si O Si O O O O O O Si O O O Si O Si O Si Si O Si O Si Si O O Si O O O O O O O Si O Si O O O O O O O O O O Hf O O O O O O Hf Hf O Hf Hf Hf Hf O Hf O O Hf Hf Hf O O O O O O Hf Hf O O O O O O O Hf O O Hf O O O O O Hf O Hf O O O O O O O Hf O Hf O Hf Hf O O O Hf O Hf Hf O Zr Zr Zr O O O Tm Tm O O O O O Tm O O Tm O O Zr O", "tags": "1110011111001010100011011001101010001010101110000111001010011011011101011112112112111111121112112111212211211121221112212111221212211211211122111111111111111111111111", "positions_angstrom": [[3.463, 9.816, 17.388], [4.702, 5.096, 13.33], [5.112, 7.174, 11.528], [3.596, 3.694, 6.6], [5.059, 10.08, 8.419], [7.591, 2.493, 12.263], [1.72, 3.03, 10.55], [1.427, 0.4, 13.458], [2.902, 6.664, 12.482], [4.246, 5.892, 11.98], [6.963, 6.134, 8.187], [6.933, 4.547, 8.477], [1.069, 0.277, 11.86], [4.485, 0.013, 5.209], [7.114, 5.59, 13.112], [4.47, 0.942, 7.723], [0.988, 1.67, 11.026], [0.477, 1.61, 7.866], [4.698, 9.013, 7.272], [1.615, 8.083, 7.058], [6.807, 4.186, 15.192], [10.33, 5.926, 9.272], [4.222, 6.594, 6.552], [1.503, 4.116, 11.715], [8.011, 3.259, 10.861], [10.227, 4.294, 7.209], [6.672, 10.283, 8.586], [5.809, 8.103, 10.438], [6.203, 3.109, 12.828], [5.058, 1.201, 6.206], [8.69, 2.62, 13.435], [3.952, 9.093, 5.808], [9.818, 0.24, 9.602], [4.401, 7.62, 5.272], [2.312, 8.982, 5.849], [0.42, 6.954, 6.986], [5.515, 6.42, 16.032], [8.428, 6.353, 7.484], [4.336, 3.564, 9.73], [5.656, 6.439, 7.295], [9.251, 8.258, 10.016], [4.059, 3.789, 8.147], [4.061, 0.752, 14.732], [3.263, 2.567, 10.389], [7.222, 3.238, 9.431], [4.502, 2.638, 5.755], [7.608, 0.792, 7.687], [0.862, 3.185, 7.684], [8.03, 2.126, 8.558], [8.52, 6.215, 12.753], [3.288, 7.648, 15.299], [9.841, 6.853, 10.482], [9.959, 5.845, 7.725], [2.048, 3.235, 6.583], [8.604, 6.045, 11.155], [10.395, 0.1, 8.12], [0.479, 6.985, 11.59], [1.39, 3.783, 9.11], [3.802, 5.15, 5.951], [4.769, 9.212, 9.772], [1.931, 9.534, 11.402], [8.996, 0.065, 7.258], [3.362, 2.194, 14.755], [6.151, 4.465, 13.74], [0.916, 9.347, 7.859], [4.872, 7.817, 15.654], [5.733, 2.753, 9.829], [6.752, 9.021, 11.408], [6.688, 1.162, 6.371], [4.282, 4.934, 10.639], [2.917, 7.122, 7.467], [6.677, 7.201, 9.406], [-0.149, 5.883, 19.473], [1.051, 1.114, 20.457], [8.653, 7.75, 13.23], [6.389, 0.583, 24.575], [10.222, 0.246, 17.489], [8.616, 6.375, 15.768], [8.319, 6.36, 22.934], [1.196, 3.676, 19.897], [0.602, 8.188, 20.236], [9.583, 4.319, 22.193], [0.583, 2.15, 17.82], [5.528, 0.25, 19.788], [1.178, 5.639, 12.848], [6.059, 8.865, 20.43], [2.386, 1.648, 18.926], [4.869, 7.306, 20.043], [-0.194, 2.642, 21.218], [4.916, 6.16, 23.444], [8.7, 7.839, 20.768], [5.201, 2.676, 21.664], [3.331, 8.489, 18.472], [3.229, 9.751, 23.402], [1.941, 7.216, 19.183], [9.99, 6.305, 21.583], [7.255, 7.938, 22.228], [3.812, 3.265, 20.085], [6.864, 0.465, 18.38], [3.616, 0.736, 20.568], [6.301, 5.161, 24.418], [1.869, 10.44, 17.875], [0.021, 7.86, 22.698], [5.149, 10.202, 23.384], [-0.176, 4.102, 18.364], [3.205, 7.99, 21.041], [7.063, 3.026, 22.485], [3.23, 10.286, 15.779], [8.02, 9.964, 14.48], [8.661, 8.893, 17.058], [1.641, 2.823, 22.319], [0.661, 7.56, 17.522], [2.393, 0.894, 22.147], [5.714, 8.23, 23.554], [8.58, 1.317, 16.836], [9.384, 7.853, 18.716], [5.046, 8.986, 16.84], [6.034, 0.615, 21.767], [4.275, 4.446, 22.421], [2.812, 5.861, 17.556], [3.162, 6.891, 23.946], [2.517, 4.404, 21.379], [2.055, 4.957, 14.656], [1.702, 6.487, 16.029], [8.197, 9.617, 22.846], [9.541, 1.151, 22.29], [4.196, 0.573, 18.175], [8.554, 2.747, 24.524], [-0.015, 9.952, 15.683], [1.49, 5.986, 21.912], [4.109, 1.637, 22.971], [1.937, 3.227, 15.695], [6.195, 2.225, 19.951], [7.831, 1.275, 23.405], [0.764, 7.491, 14.453], [9.936, 9.613, 21.444], [7.955, 4.402, 23.619], [9.041, 2.874, 19.613], [9.567, 9.947, 19.302], [7.929, 6.61, 18.457], [2.112, 8.018, 22.702], [1.108, 9.95, 22.45], [7.47, 2.45, 18.334], [4.134, 4.521, 18.43], [5.741, 8.42, 14.42], [9.332, 8.14, 15.109], [6.978, 5.576, 17.086], [8.61, 9.907, 10.838], [5.793, 6.483, 21.612], [5.69, 0.761, 15.008], [9.72, 5.302, 13.437], [9.86, 0.859, 14.181], [2.443, 8.86, 13.365], [8.538, 4.013, 17.339], [0.233, 2.591, 15.062], [7.347, 0.893, 11.984], [0.519, 4.762, 16.609], [9.955, 10.391, 12.184], [6.997, 10.188, 16.439], [4.173, 10.358, 13.328], [5.977, 3.767, 17.805], [9.08, 4.086, 15.132], [3.287, 5.76, 19.953], [2.971, 3.1, 17.497], [6.28, 9.974, 13.31], [5.434, 6.096, 18.612]]}, "notes_on_the_results": {"known_limit": "Where our DFT code holds a lanthanide's 4f shell in the core, it uses pslibrary's PAW files with an added f projector. That projector was set by agreement with VASP, so a repeat in VASP isn't wholly independent. "}, "run_times": ["melt and quench of 2 cells with the learned potential PET-MAD, 64 runs (166 atoms): 2,627 to 6,850 s each on 4 vCPUs (AMD EPYC, Intel Xeon).", "r²SCAN relaxation in our DFT code, 128 runs (166 atoms): 137 to 1,995 s each on 16 vCPUs (AMD EPYC, Intel Xeon).", "HSE06 single point in our DFT code, 4 runs (166 atoms): 693 to 1,357 s each on 16 vCPUs (AMD EPYC, Intel Xeon)."]}